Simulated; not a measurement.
{"formula": "Rb2ZrSi2O7", "space_group": "P2_1/m", "property": "electric field gradients and quadrupole couplings", "method": {"name": "r²SCAN", "program": "dft", "known_error": "In our tests on 74 crystals, 83 quadrupole couplings of various elements lay typically 10% from the measured ones, and within 25% four times in five, though small ones can be far off."}, "notes": ["The gradients are for atoms at rest. Vzz is the tensor's principal value of largest size. A coupling is the size of eQVzz/h, for the isotope's tabulated quadrupole moment Q (Stone, IAEA, INDC(NDS)-0833, 2021). A site's number counts its element's sites in the structure's order.", "The remaining notes are on the crystal's structure and ground state.", "The gap in r²SCAN is typically 20 to 30% too narrow, by our tests."], "caution": "Some of these results are doubtful; see the notes after them.", "values": {"sites": {"Rb1": {"Vzz_1e21_V_per_m2": -2.39, "asymmetry": 0.44, "Vzz_axis": "along b", "isotope": "87Rb", "quadrupole_coupling_size_MHz": 7.7, "highest_NQR_line_MHz": 3.97}, "Rb2": {"Vzz_1e21_V_per_m2": -4.67, "asymmetry": 0.9, "Vzz_axis": "towards a neighbouring O", "isotope": "87Rb", "quadrupole_coupling_size_MHz": 15.1, "highest_NQR_line_MHz": 8.48}, "Zr": {"Vzz_1e21_V_per_m2": 3.42, "asymmetry": 0.13, "isotope": "91Zr", "quadrupole_coupling_size_MHz": 14.5, "highest_NQR_line_MHz": 4.35}, "Si1": {"Vzz_1e21_V_per_m2": 2.65, "asymmetry": 0.2}, "Si2": {"Vzz_1e21_V_per_m2": 2.66, "asymmetry": 0.1}, "O1": {"Vzz_1e21_V_per_m2": 8.09, "asymmetry": 0.13, "isotope": "17O", "quadrupole_coupling_size_MHz": 5.01, "highest_NQR_line_MHz": 1.5}, "O2": {"Vzz_1e21_V_per_m2": 5.26, "asymmetry": 0.15, "isotope": "17O", "quadrupole_coupling_size_MHz": 3.25, "highest_NQR_line_MHz": 0.972}, "O3": {"Vzz_1e21_V_per_m2": 5.19, "asymmetry": 0.03, "isotope": "17O", "quadrupole_coupling_size_MHz": 3.21, "highest_NQR_line_MHz": 0.963}, "O4": {"Vzz_1e21_V_per_m2": 5.24, "asymmetry": 0.14, "isotope": "17O", "quadrupole_coupling_size_MHz": 3.25, "highest_NQR_line_MHz": 0.97}, "O5": {"Vzz_1e21_V_per_m2": 5.08, "asymmetry": 0.04, "isotope": "17O", "quadrupole_coupling_size_MHz": 3.14, "highest_NQR_line_MHz": 0.943}}}, "structure": {"cell": {"a": 7.225, "b": 5.653, "c": 9.051, "beta": 107.55}, "sites": [["Rb", "2e", 0.1861, 0.25, 0.0431], ["Rb", "2e", 0.3035, 0.25, 0.4697], ["Zr", "2e", 0.7712, 0.25, 0.2384], ["Si", "2e", 0.5684, 0.25, 0.8251], ["Si", "2e", 0.904, 0.25, 0.6666], ["O", "2e", 0.6886, 0.25, 0.6956], ["O", "2e", 0.7236, 0.25, 0.9961], ["O", "2e", 0.8497, 0.25, 0.4794], ["O", "4f", 0.0151, 0.0123, 0.7457], ["O", "4f", 0.4376, 0.0122, 0.7871]], "relaxed_in": "r²SCAN", "starting_structure": "a guess, made by putting other elements into another crystal's structure, and relaxing or resizing it with learned potentials"}, "ground_state": {"method": "r²SCAN", "program": "dft", "energy_above_hull_meV_per_atom": 0, "magnetic_order": "none"}, "notes_on_the_results": {"notes": ["Where the asymmetry is near 1, Vzz's sign and axis say little."]}, "run_times": {"this_property": ["r²SCAN single point with electric field gradients (24 atoms, 120 k-points): 13 s on 16 vCPUs (Intel Xeon)."]}}